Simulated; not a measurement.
{"formula": "AgVAsO6", "space_group": "C2/c", "property": "electric field gradients and quadrupole couplings", "method": {"name": "r²SCAN", "program": "dft", "known_error": "In our tests on 74 crystals, none a known magnet or with a U, 83 quadrupole couplings lay typically 10% from the measured ones, but small ones can be far off, and in four salts with nearly degenerate d orbitals Fe's Mössbauer splittings were mostly 1.6 to 3 times too large."}, "notes": ["The gradients are for atoms at rest. Vzz is the tensor's principal value of largest size. A coupling is the size of eQVzz/h, for the isotope's tabulated quadrupole moment Q (Stone, IAEA, INDC(NDS)-0833, 2021). A site's number counts its element's sites in the structure's order.", "The gradients are those of the magnetic state, whose order, uneven filling of the orbitals or slight distortion can give a site a gradient or an asymmetry that the structure's symmetry forbids. Where it makes a site's atoms differ, the largest is given. An NQR line leaves out the hyperfine field of that order, which would split it.", "The remaining notes are on the crystal's structure and ground state.", "r²SCAN can choose the wrong magnetic order, or give one to a crystal that really has none."], "caution": "The crystal's structure or ground state is in some doubt; see the notes after the results.", "values": {"sites": {"Ag": {"Vzz_1e21_V_per_m2": -9.51, "asymmetry": 0.2}, "V": {"Vzz_1e21_V_per_m2": -6.26, "asymmetry": 0.75, "isotope": "51V", "quadrupole_coupling_size_MHz": 7.87, "highest_NQR_line_MHz": 1.58}, "As": {"Vzz_1e21_V_per_m2": 1.18, "asymmetry": 0.0, "Vzz_axis": "at 79° to its shortest bond (to O)", "isotope": "75As", "quadrupole_coupling_size_MHz": 8.9, "highest_NQR_line_MHz": 4.45}, "O1": {"Vzz_1e21_V_per_m2": -8.61, "asymmetry": 0.7, "isotope": "17O", "quadrupole_coupling_size_MHz": 5.33, "highest_NQR_line_MHz": 1.48}, "O2": {"Vzz_1e21_V_per_m2": 7.04, "asymmetry": 0.75, "isotope": "17O", "quadrupole_coupling_size_MHz": 4.36, "highest_NQR_line_MHz": 1.2}, "O3": {"Vzz_1e21_V_per_m2": -8.58, "asymmetry": 0.62, "isotope": "17O", "quadrupole_coupling_size_MHz": 5.31, "highest_NQR_line_MHz": 1.5}}}, "structure": {"cell": {"a": 4.804, "b": 8.804, "c": 9.534, "beta": 92.13}, "sites": [["Ag", "4a", 0, 0, 0], ["V", "4e", 0, 0.3034, 0.25], ["As", "4e", 0, 0.631, 0.25], ["O", "8f", 0.1431, 0.4723, 0.3527], ["O", "8f", 0.1983, 0.2308, 0.8535], ["O", "8f", 0.1999, 0.156, 0.3621]], "relaxed_in": "r²SCAN", "starting_structure": "a calculated one from the Alexandria database"}, "ground_state": {"method": "r²SCAN", "program": "dft", "energy_above_hull_meV_per_atom": 73, "magnetic_order": "antiferromagnetic", "kind_of_order_is_decided_in_this_method": false}, "notes_on_the_results": {"notes": ["By Löwdin's projections, As's p orbital along the axis of Vzz holds 0.65 electrons, and the two across it 0.66 each on average. These counts move charge from anions to cations, so they compare only between sites with like neighbours, and to about 0.03 electron. In our tests an imbalance of under 0.2 electron followed the gradient poorly.", "The remaining notes are on the crystal's structure and ground state.", "The crystal's relaxation began in space group P-31c with 18 atoms in the primitive cell, and didn't keep that symmetry.", "The magnetic order is undecided, since the states that were compared may fill their orbitals differently.", "Against the structure on which the magnetic orders were first compared, the lowest one's relaxation strains the crystal by up to 3.3% and shifts atoms by up to 0.36 Å.", "Without a U, the gap in r²SCAN of a compound with moments on an open d shell can be several times too narrow."]}, "run_times": {"this_property": ["r²SCAN single point with electric field gradients (36 atoms, 300 k-points, spin-polarised): 77 s on 16 vCPUs (AMD EPYC).", "r²SCAN single point (36 atoms, 300 k-points, spin-polarised): 1.9 min on 16 vCPUs (AMD EPYC).", "Together these used 50 vCPU-minutes."]}}